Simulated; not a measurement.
{"title": "the first reaction of Cl₂ near the Si–Si back bond of (*GeH)(*Si)₂SiH, on Si₀.₅Ge₀.₅(100)-(2×1), with one H on each dimer atom, at site 6", "sort": "an etchant's first reaction at a bond", "process": "chemical etching, by neutral molecules or atoms in a vacuum, with no ions, light or solvent", "equation": "the surface + Cl₂(g) → Cl (on a further Si51) + Cl (on its neighbour Si47), with the surface's Si43–Si51 parted, and Si43–H75 formed", "notation": "A star marks an atom that is bound to the rest of the solid, a dot a dangling bond, and (g) one molecule or atom in the gas.", "surface": "Si₀.₅Ge₀.₅(100)-(2×1), with one H on each dimer atom.", "molecules": ["Cl₂, chlorine"], "method": {"slab": "The slab was cut from the bulk crystal, with 7 atomic layers and an H-capped back. The lowest 2 layers and their H are held. For this record DFT relaxed all but the 32 held atoms of the slab's 80 (Ge₂₈Si₂₈H₂₄), in a periodic cell of 11.07 by 11.07 Å at 90° (1.22 nm²) that is 27.5 Å high. The cell's sides and the held atoms' places were set beforehand, with our DFT code, another plane-wave PAW code.", "dft": "Plane-wave PAW DFT in VASP 6.6.1, with a cutoff of 500 eV, a 2×2 mesh of k-points shifted from Γ by 0.5 and 0.5 of a step, Gaussian smearing of 0.01 eV and a dipole correction. Each gas is one molecule in a box, at the same cutoff. The PAW datasets are VASP's Cl_h, Ge_GW, H_GW and Si, whose projectors are applied in real space on slabs. Structures were converged on r²SCAN+rVV10's own forces, to 0.03 eV/Å unless a doubt says otherwise, by our optimiser, in which a learned potential only chooses the next point. Each energy is then a single point from a fresh start, with its total moment held at a whole number. Where a closed shell on a slab had orbitals that polarise easily, or a narrow gap, a start with opposed moments was tried too, and a triplet if that won, if the gap was narrow or, in r²SCAN+rVV10, if one atom had filled and empty levels close together. A molecule with a small gap was tried at other total moments. Other methods began from r²SCAN+rVV10's moments, and on a slab kept an open shell's total. The lowest state is given, and that search can miss a lower one. The values in HSE06-D3(BJ), rev-vdW-DF2 and RPBE are such single points on r²SCAN+rVV10's structures, and not those methods' own minima or saddles. RPBE has no dispersion term, so can put a state that dispersion binds, as it does a large adsorbed molecule, far too high. The values on a finer k-mesh are single points on the same structures. Short launches in RPBE start each run, seed its spins, and print the charges of r²SCAN+rVV10's orbitals, which they then hold still. Their energies and forces, of which VASP can warn, aren't used. HSE06's exact exchange is on VASP's coarser grid (PRECFOCK = Fast), which by an estimate puts about 1% of such cases off by 0.02 to 0.05 eV, or over 10% of a small value.", "search": "Paths were searched with the potential PET-MAD (PET-MAD-S 1.6, learned from r²SCAN without spin), with D3(BJ) added. From 5 choices of reacting atoms it relaxed 96 poses with the bonds half made, tried to climb from 13 of them to saddles, and drove the bonds from 10 other starts, and found 11 paths, repeats included. The choices were of these sorts: end on; side on. 4 of the lowest paths were then tried in DFT. The record gives one that runs downhill from the gas if there is one, and otherwise the lowest, preferring those without side reactions. Each saddle has a negative curvature in DFT, and was followed down on both sides. A lower path, or another reaction altogether, may exist. Any barrier between the gas and the path's start wasn't searched for in DFT. Beside those counts, a second search from 35 new starts, with another learned potential, offered DFT no further path. Paths that begin after some other reaction were refused.", "zero_point_terms": "They are harmonic, from the vibrations of 12 atoms at and around the reacting bonds, with all the others held. DFT's are from central differences of 0.03 Å, which soften the turning of an X–H, so that a free H₂'s or HF's reads up to about 200i cm⁻¹. "}, "known_errors": ["Where 17 saddles from the same search were set against experiments, mostly for small molecules on silicon and metals, r²SCAN+rVV10's energy from the gas was off by 0.38 eV on average (70% of their mean size), and too low in 16. Against seven measured activation energies of eliminations from silanes, halodisilanes and germanes in the gas, r²SCAN+rVV10 with zero-point terms was off by 0.18 eV on average (8%), and missed our mark on the changes between like reactions (0.28 eV off, or about 100% of their mean size). On those molecules ωB97M-V (7%) and CCSD(T) (5%) met our marks. The highest step of one atom's removal didn't predict the measured activation energies of eight whole etches of Si and SiO₂, and missed our mark. Three of those, all by halogens or their atoms, had a stage for which no path to a stable product was found, and the other five were off by 0.8 eV on average (about 80%). These checks, and any counts of repeated searches, are from calculations in our DFT code, another code. The quickest 26 of 28 steps that were searched afresh in both codes had the same sort of outcome, though in one a search found only a part of the path. Their r²SCAN+rVV10 barriers and other energies differed by a mean 0.018 eV (under 2%), and by at most 0.05 eV but for two reaction energies (0.13 and 0.28 eV), whose searches probably found different products. The other 2 weren't compared.", "In a random 44 steps with a whole barrier, a harder search from another seed moved that by a mean 0.04 eV (3%), and lowered no highest saddle by over 0.05 eV, but in two it found only a barrier 0.3 or 0.5 eV (5 or 48%) higher. Of eight with a partial or stray path, it lowered one by 1.05 eV (75% of those barriers' mean). Of 11 with no barrier, it gave a saddle in one. ", "Energies are electronic ones, extrapolated to no smearing, with no zero-point, thermal or entropy terms and no spin–orbit coupling. They hold for this slab and coverage, and the slab's size wasn't varied for this case.", "Only this bond was searched, so the etchant may react more easily at another. "], "doubts": ["The alloy is one random arrangement, with each layer half Ge and every dimer Si–Ge, whereas Ge gathers at a real face.", "Some of these results are doubtful; see the notes after them."], "reacting_bonds": {"mechanism_searched": "A search for the cleavage of just this bond found no path from the whole etchant and surface. So this one asked only for one Cl–Cl bond's parting beside it, and the equation tells what followed.", "how_the_search_began": "side on", "bonds_to_break": ["Cl81–Cl82"], "pairs_that_the_search_drew_together": ["Si55–Cl81", "Si47–Cl82"], "bonds_free_to_break_or_stay": ["Si55–Si47"]}, "outcome": "One saddle was found on the path.", "values": [{"quantity": "barrier", "definition": "The energy of the saddle less that of the adsorbed complex. The path itself starts 0.05 eV above the latter, and no barrier between those two was calculated.", "eV": {"r²SCAN+rVV10": 0.19, "HSE06-D3(BJ)": 0.5, "rev-vdW-DF2": -0.01, "RPBE": 0.27, "r²SCAN+rVV10 on a finer k-mesh": 0.19}}, {"quantity": "saddle's energy from the gas", "definition": "The energy of the saddle less that of the reactants apart. It's negative where the saddle lies below the gas's level.", "eV": {"r²SCAN+rVV10": -0.11, "HSE06-D3(BJ)": 0.2, "rev-vdW-DF2": -0.37, "RPBE": 0.34, "r²SCAN+rVV10 on a finer k-mesh": -0.11}}, {"quantity": "reverse barrier", "definition": "The energy of the saddle less that of intermediate 1. Each method takes its own largest such value, among the sound states that it calculated, so in rev-vdW-DF2 it's from the path's end to the saddle.", "eV": {"r²SCAN+rVV10": 1.73, "HSE06-D3(BJ)": 1.94, "rev-vdW-DF2": 1.44, "RPBE": 1.37, "r²SCAN+rVV10 on a finer k-mesh": 1.73}}, {"quantity": "largest rise", "definition": "Each method's own largest rise from one state to a later one, between the reactants and the products, among the states that it calculated. In r²SCAN+rVV10 it's from the adsorbed complex to the saddle.", "eV": {"r²SCAN+rVV10": 0.19, "HSE06-D3(BJ)": 0.5, "rev-vdW-DF2": 0.0, "RPBE": 0.34, "r²SCAN+rVV10 on a finer k-mesh": 0.19}}, {"quantity": "adsorption energy", "definition": "The energy of the adsorbed complex less that of the reactants apart. It's negative where the gas binds, before it reacts. Only places near the reacting sites were searched.", "eV": {"r²SCAN+rVV10": -0.3, "HSE06-D3(BJ)": -0.3, "rev-vdW-DF2": -0.35, "RPBE": 0.08, "r²SCAN+rVV10 on a finer k-mesh": -0.3}}, {"quantity": "reaction energy", "definition": "The energy of the path's end less that of the reactants apart. It's negative where the step releases energy. The product is the minimum in which this path ends, and may not be the lowest.", "eV": {"r²SCAN+rVV10": -1.84, "HSE06-D3(BJ)": -1.74, "rev-vdW-DF2": -1.8, "RPBE": -1.03, "r²SCAN+rVV10 on a finer k-mesh": -1.84}}], "notes": ["Where two minima follow each other on the path, the saddle between them wasn't located. They can differ in conformation or in bonding.", "In the potential, 1 of the 11 paths that were found reached the product with no saddle.", "HSE06-D3(BJ)'s values, and any that build on them, are less sure for the saddle, where r²SCAN+rVV10's gap is under 0.3 eV, since exact exchange on so few k-points can open a false gap."], "states": {"about": "All of these are r²SCAN+rVV10's, unless a key names another method. An atom's number is its place in the cell, and a bonded neighbour is any atom within about 1.3 times the sum of the covalent radii, which at a saddle can be a mere contact. Energies count from the surface before the step, with any arriving gas far away. An imaginary wavenumber is from DFT's curvature along a direction that the optimiser's model gave, so its size is roughly a lower limit. Stiff vibrations are the harmonic ones above 1300 cm⁻¹, of the atoms around the reacting bonds alone. An atom's moment is that within its Voronoi cell. A slab's gap and edges are those of the whole thin slab at its k-points, surface states and underside included, so they aren't the material's own. Those points omit Γ, so they can overstate even the slab's gap, and serve only to compare states. Where a molecule has no bound empty level, its LUMO is a state of its box. The dipole is the whole cell's, and is positive where its positive end is on top. Bader's charges are left out where their basins were doubtful, and on a slab with covalent bonds between like atoms, where their signs can mislead. Hirshfeld's are on another scale, and are usually several times smaller. ", "in_order": [{"state": "the surface before the step", "is": "a minimum", "lengths_Å": {"Si55–Si47": 2.35}, "stiff_vibrations_per_cm": [2081, 2085, 2156], "bonded_neighbours_Å": {"Si47": "Si55 2.35, Ge38 2.38, Ge50 2.40, Ge39 2.41", "Si55": "H79 1.49, Si47 2.35, Si48 2.36, Ge54 2.46"}, "hirshfeld_charges_e": {"Si47": 0.0, "Si55": 0.07}, "gap_eV": {"r²SCAN+rVV10": 1.68, "HSE06-D3(BJ)": 2.07}, "band_edges_from_the_vacuum_eV": {"r²SCAN+rVV10": {"highest_filled": -5.06, "lowest_empty": -3.37}, "HSE06-D3(BJ)": {"highest_filled": -5.26, "lowest_empty": -3.19}}, "dipole_e_Å": 0.01}, {"state": "the arriving gas", "is": "a molecule of Cl₂", "lengths_Å": {"Cl81–Cl82": 1.99}, "bonded_neighbours_Å": {"Cl81": "Cl82 1.99", "Cl82": "Cl81 1.99"}, "hirshfeld_charges_e": {"Cl81": 0.0, "Cl82": 0.0}, "homo_lumo_gap_eV": {"r²SCAN+rVV10": 3.5, "HSE06-D3(BJ)": 4.8}}, {"state": "the adsorbed complex", "is": "a minimum off the path, the lowest that was found with the gas whole, which may lie at another site", "energy_eV": -0.3, "lengths_Å": {"Cl81–Cl82": 2.05, "Cl82–H74": 2.05, "Cl82–Ge50": 3.27}, "stiff_vibrations_per_cm": [1877, 2087, 2166], "bonded_neighbours_Å": {"Ge50": "H74 1.57, Si47 2.40, Si42 2.41, Si53 2.45", "H74": "Ge50 1.57", "Cl81": "Cl82 2.05", "Cl82": "Cl81 2.05"}, "hirshfeld_charges_e": {"Ge50": 0.05, "H74": -0.06, "Cl81": -0.03, "Cl82": 0.03}, "gap_eV": {"r²SCAN+rVV10": 1.15, "HSE06-D3(BJ)": 1.74}, "dipole_e_Å": -0.17}, {"state": "the path's start", "is": "a minimum", "energy_eV": -0.25, "lengths_Å": {"Cl81–Cl82": 2.01, "Si55–Cl81": 5.48, "Si47–Cl82": 3.51, "Si55–Si47": 2.36}}, {"state": "the saddle", "is": "a saddle", "energy_eV": -0.11, "lengths_Å": {"Cl81–Cl82": 2.6, "Si55–Cl81": 5.41, "Si47–Cl82": 2.26, "Si55–Si47": 2.38}, "stiff_vibrations_per_cm": [2102, 2108, 2184], "bonded_neighbours_Å": {"Si47": "Cl82 2.26, Si55 2.38, Ge50 2.42, Ge39 2.48, Ge38 2.79", "Si55": "H79 1.49, Si48 2.36, Si47 2.38, Ge54 2.43", "Cl81": "none", "Cl82": "Si47 2.26"}, "hirshfeld_charges_e": {"Si47": 0.04, "Si55": 0.08, "Cl81": -0.27, "Cl82": -0.04}, "moments_muB": {"cell": 0.0, "Cl81": 0.21}, "gap_eV": {"r²SCAN+rVV10": 0.23, "HSE06-D3(BJ)": 0.54}, "dipole_e_Å": -0.84}, {"state": "intermediate 1", "is": "a minimum", "energy_eV": -1.84, "lengths_Å": {"Cl81–Cl82": 3.48, "Si55–Cl81": 5.2, "Si47–Cl82": 2.31, "Si55–Si47": 2.35}, "stiff_vibrations_per_cm": [2094, 2096, 2175], "bonded_neighbours_Å": {"Si47": "Cl82 2.31, Si55 2.35, Ge50 2.40, Ge39 2.43, Ge38 2.61", "Si55": "H79 1.49, Si47 2.35, Si48 2.36, Ge54 2.44", "Cl81": "Si51 2.05", "Cl82": "Si47 2.31"}, "hirshfeld_charges_e": {"Si47": 0.04, "Si55": 0.07, "Cl81": -0.06, "Cl82": -0.18}, "gap_eV": {"r²SCAN+rVV10": 1.2, "HSE06-D3(BJ)": 1.57}, "dipole_e_Å": -0.18, "other_bonds_since_the_reactants": "Si43–H75 and Si51–Cl81 formed, and Si43–Si51 parted"}, {"state": "the path's end", "is": "a minimum", "energy_eV": -1.84, "lengths_Å": {"Cl81–Cl82": 3.47, "Si55–Cl81": 5.2, "Si47–Cl82": 2.3, "Si55–Si47": 2.35}, "stiff_vibrations_per_cm": [2093, 2096, 2174], "bonded_neighbours_Å": {"Si47": "Cl82 2.30, Si55 2.35, Ge50 2.40, Ge39 2.43, Ge38 2.61", "Si55": "H79 1.49, Si47 2.35, Si48 2.36, Ge54 2.44", "Cl81": "Si51 2.05", "Cl82": "Si47 2.30"}, "hirshfeld_charges_e": {"Si47": 0.04, "Si55": 0.07, "Cl81": -0.06, "Cl82": -0.18}, "gap_eV": {"r²SCAN+rVV10": 1.2, "HSE06-D3(BJ)": 1.57}, "dipole_e_Å": -0.18, "other_bonds_since_the_reactants": "Si43–H75 and Si51–Cl81 formed, and Si43–Si51 parted"}]}, "structures": {"about": "Positions in Å of the reacting groups and the atoms that hold them, with the vacuum along +z. The minima and saddles are r²SCAN+rVV10's. The slab is periodic in its plane, so two bonded atoms may be printed a cell apart.", "the path's start": "Ge38 11.05 8.33 12.39; Ge39 8.34 11.06 12.67; Si47 9.78 9.61 13.98; Si48 12.53 12.35 13.82; Ge50 8.80 7.74 15.15; Si51 4.98 11.52 15.12; Ge54 13.35 8.86 15.12; Si55 11.61 10.59 15.09; H79 11.34 11.01 16.49; Cl81 7.46 11.84 18.45; Cl82 8.43 10.95 16.92", "the saddle": "Ge38 11.05 8.33 12.43; Ge39 8.36 11.04 12.65; Si47 9.63 9.77 14.36; Si48 12.55 12.33 13.82; Ge50 8.82 7.65 15.20; Si51 5.01 11.49 15.16; Ge54 13.44 8.84 15.13; Si55 11.72 10.57 15.15; H79 11.54 11.02 16.56; Cl81 7.37 12.03 18.02; Cl82 8.64 10.88 16.06", "the path's end": "Ge38 10.87 8.49 12.51; Ge39 8.37 11.02 12.70; Si47 9.61 9.79 14.39; Si48 12.52 12.32 13.82; Ge50 8.81 7.69 15.24; Si51 5.08 11.92 15.32; Ge54 13.32 8.78 15.13; Si55 11.68 10.58 15.19; H79 11.61 11.06 16.60; Cl81 5.32 11.34 17.26; Cl82 8.56 10.93 16.09"}, "notes_on_the_results": {"doubts": ["By intermediate 1, Si43–Si51 parted too. The search didn't ask for that, and the energies include it.", "A lower electronic state turned up at intermediate 1, and was relaxed there. The path itself was followed in a higher one."]}, "run_times": ["search for the step's paths with the learned potential PET-MAD and D3(BJ), 2 runs (82 atoms): 1,361 to 3,823 s each on 16 vCPUs (AMD EPYC).", "starts for a second search with the learned potential PET-MAD and D3(BJ), 2 runs (82 atoms): 244 to 249 s each on 8 vCPUs (AMD EPYC).", "searches for saddles and their ends with a learned potential, and not DFT, 2 runs (82 atoms): 79 to 108 s each on one shared H100.", "r²SCAN+rVV10 relaxation in VASP, with the learned potential PET-MAD choosing the steps, 11 runs (80 to 82 atoms): 366 to 8,187 s each on 32 vCPUs (AMD EPYC, Intel Xeon).", "r²SCAN+rVV10 single point in VASP, after a rough start in RPBE, 22 runs (80 to 82 atoms): 276 to 11,163 s each on 32 vCPUs (AMD EPYC, Intel Xeon).", "r²SCAN+rVV10 relaxation of a molecule in VASP, with the learned potential PET-MAD choosing the steps (2 atoms): 92 s on 8 vCPUs (AMD EPYC).", "r²SCAN+rVV10 single point of a molecule in VASP, after a rough start in RPBE, 2 runs (2 atoms): 100 to 130 s each on 8 vCPUs (AMD EPYC).", "r²SCAN+rVV10 search for saddles and their ends in VASP, with the learned potential PET-MAD choosing the steps, 2 runs (82 atoms): 17,835 to 33,489 s each on 32 vCPUs (AMD EPYC, Intel Xeon).", "search for the lowest product with the learned potential PET-MAD and D3(BJ) (82 atoms): 198 s on 16 vCPUs (AMD EPYC).", "rev-vdW-DF2 single point of a molecule in VASP, after a rough start in RPBE (2 atoms): 137 s on 8 vCPUs (AMD EPYC).", "RPBE single point of a molecule in VASP, after a rough start in RPBE (2 atoms): 50 s on 8 vCPUs (AMD EPYC).", "HSE06-D3(BJ) single point of a molecule in VASP, after a rough start in RPBE (2 atoms): 31 s on 8 vCPUs (AMD EPYC).", "rev-vdW-DF2 single point in VASP, after a rough start in RPBE, 6 runs (80 to 82 atoms): 223 to 384 s each on 16 vCPUs (AMD EPYC).", "RPBE single point in VASP, after a rough start in RPBE, 6 runs (80 to 82 atoms): 158 to 380 s each on 16 vCPUs (AMD EPYC).", "HSE06-D3(BJ) single point in VASP, after a rough start in RPBE, 7 runs (80 to 82 atoms): 1,156 to 5,087 s each on 32 vCPUs (AMD EPYC, Intel Xeon).", "r²SCAN+rVV10 force constants by finite differences in VASP, 8 runs (80 to 82 atoms): 4,333 to 7,166 s each on 32 vCPUs (AMD EPYC, Intel Xeon).", "r²SCAN+rVV10 force constants by finite differences in VASP (2 atoms): 271 s on 8 vCPUs (AMD EPYC).", "rev-vdW-DF2 single point in VASP, after a rough start in RPBE (82 atoms): 2,214 s on 32 vCPUs (AMD EPYC).", "RPBE single point in VASP, after a rough start in RPBE (82 atoms): 900 s on 32 vCPUs (AMD EPYC).", "search for open lines to the bond with the learned potential PET-MAD and D3(BJ) (82 atoms): 539 s on 16 vCPUs (AMD EPYC).", "search for an intact product with the learned potential PET-MAD and D3(BJ) (82 atoms): 428 s on 16 vCPUs (AMD EPYC)."]}